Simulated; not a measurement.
{"formula": "AgAlSbS4", "space_group": "Imma", "property": "relaxed structure and formation energy", "method": {"name": "r²SCAN", "program": "dft", "known_error": "On compounds other than oxides and halides in our tests, it missed measured formation enthalpies by 0.06 eV per atom and volumes by 1.6% on average. Its competing phases and elements may have used one too. Put on one zero, their energies agreed within 0.13 meV per atom in nine of ten, but about one magnetic run in fifty ended in another state."}, "notes": ["A learned potential took the relaxation's first steps, and DFT finished it. No distortion of lower symmetry was looked for, except any that an order of spins or orbitals brings, so the crystal may be unstable against one.", "The values with spin–orbit coupling rest on a further run, with no atom moved. All the others leave it out.", "The hull is built from a list of measured and predicted phases of these elements, in the same method. Most of those were relaxed by a learned potential and then loosely by DFT, which in a few left the potential's cell as it was.", "In our tests the cohesive energies of 22 transition metals missed by 0.4 eV per atom on average, and a compound carries its elements' errors in proportion.", "The states at the Fermi level are averaged over about 0.1 eV.", "A label such as S1 counts that element's sites, in the structure's order.", "The formation energy is relative to fcc Ag, fcc Al, rhombohedral Sb and orthorhombic S₈.", "Our list of phases has no other structure of this formula, so none was compared."], "structure": {"cell": {"a": 7.294, "b": 7.637, "c": 10.599}, "sites": [["Ag", "4e", 0, 0.25, 0.647], ["Al", "4c", 0.25, 0.25, 0.25], ["Sb", "4a", 0, 0, 0], ["S", "8h", 0, 0.0366, 0.2467], ["S", "8i", 0.2498, 0.25, 0.4795]], "relaxed_in": "r²SCAN", "before_relaxation": {"source": "a calculated one from the Alexandria database", "space_group": "Imma", "cell": {"a": 7.345, "b": 7.676, "c": 10.686}, "sites": [["Ag", "4e", 0, 0.25, 0.6459], ["Al", "4c", 0.25, 0.25, 0.25], ["Sb", "4a", 0, 0, 0], ["S", "8h", 0, 0.037, 0.2467], ["S", "8i", 0.2494, 0.25, 0.4785]]}}, "values": {"formation_energy_eV_per_atom": -0.562, "energy_above_hull_meV_per_atom": 68, "cohesive_energy_eV_per_atom": 3.54, "band_gap_eV": 0.0, "states_at_fermi_level_per_eV_per_atom": 0.31, "unenhanced_sommerfeld_coefficient_mJ_per_K2_per_mol_of_atoms": 0.73, "density_g_per_cm3": 4.33, "volume_Å3_per_atom": 21.09, "magnetic_order": "none", "formation_energy_with_spin_orbit_eV_per_atom": -0.558, "band_gap_with_spin_orbit_eV": 0.0, "states_at_fermi_level_with_spin_orbit_per_eV_per_atom": 0.31, "dimensions_of_bonding": 3, "is_polar": false, "nearest_neighbours_Å": {"Al–S": 2.43, "Ag–S": 2.46, "Sb–S": 2.63}, "neighbours": {"Ag": "4 S (2 at 2.46 and 2 at 2.54 Å) [AgS₄ tetrahedron, angles 91 to 126°]", "Al": "6 S (2 at 2.43 and 4 at 2.45 Å) [AlS₆ octahedron, angles 84 to 96°]", "Sb": "6 S (2 at 2.63 and 4 at 2.65 Å) [SbS₆ octahedron, angles 81 to 99°]", "S1": "2 Al at 2.45 Å, 1 Ag at 2.46 Å and 1 Sb at 2.63 Å", "S2": "1 Al at 2.43 Å, 1 Ag at 2.54 Å and 2 Sb at 2.65 Å"}, "shortest_distances_of_other_pairs_Å": {"Al–Al": 3.65, "Al–Sb": 3.74, "Sb–Sb": 3.82}, "lowest_mixture_of_other_formulas": [{"formula": "AgAlS2", "space_group": "I-42d", "share_of_atoms": 0.571, "formation_energy_eV_per_atom": -0.913, "structure_is_from": "the Materials Project"}, {"formula": "Sb2S3", "space_group": "Pnma", "share_of_atoms": 0.357, "formation_energy_eV_per_atom": -0.304, "structure_is_from": "the Materials Project"}, {"formula": "S", "share_of_atoms": 0.071}], "energy_above_that_mixture_meV_per_atom": 68}, "notes_on_the_results": {"notes": ["Through its 4 S, Ag shares corners with 6 Al and 6 Sb. Through its 6 S, Al shares edges with 2 Al and 4 Sb, and corners with 6 Ag. Through its 6 S, Sb shares edges with 4 Al and 2 Sb, and corners with 6 Ag.", "No lower state came from starting with parallel spins."]}, "run_times": {"relaxation_and_ground_state": ["The learned potential PET-MAD, first guess at the structure, which DFT may not use (14 atoms): 11 s on 4 vCPUs (AMD EPYC).", "r²SCAN single point, 2 runs (14 atoms): 10 s (5×5×5 k-mesh, light settings) and 18 s (45 k-points, spin-polarised) on 4 vCPUs (AMD EPYC).", "r²SCAN single point, 3 runs (14 atoms): from 7 s (5×5×5 k-mesh, spin-polarised, light settings) to 14 s (300 k-points) on 16 vCPUs (AMD EPYC), summing to 31 s.", "r²SCAN relaxation (14 atoms, 5×5×5 k-mesh, 7 steps): 11 s on 16 vCPUs (AMD EPYC).", "r²SCAN single point with band energies (14 atoms, 144 k-points, bands at 153 k-points): 19 s on 16 vCPUs (AMD EPYC).", "r²SCAN single point with density of states (14 atoms, 4×4×4 k-mesh, 8×8×8 k-mesh for the density of states): 9 s on 16 vCPUs (AMD EPYC).", "r²SCAN+SOC single point with density of states (14 atoms, 4×4×4 k-mesh, 8×8×8 k-mesh for the density of states): 27 s on 16 vCPUs (AMD EPYC).", "Together these used 28 vCPU-minutes."]}}